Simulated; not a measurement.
{"formula": "SrIr2CuGa4", "space_group": "R-3m", "property": "Bader charges", "method": {"name": "r²SCAN, with Bader's analysis of the density", "program": "our DFT code", "known_error": "In our tests on over 100 crystals, our DFT code's and VASP's mean charges of an element differed by 0.01 e in the median, and by about 0.3 e at most, in perchlorates, where our DFT code's match a calculation with all the electrons."}, "notes": ["Sites are numbered by element in the order of the structure's list, and are given only where an element's atoms differ by 0.05 e or more.", "A Bader charge is not an oxidation state: in a salt it's usually smaller, and in an alloy it also counts how the atoms share the space.", "Our own script averages the atoms' charges, and gives any maximum of the density on a bond between two like atoms of a non-metal or metalloid to those atoms.", "Electrons between the atoms, as in an electride, count as an atom's unless the density has a maximum there.", "The values leave out spin–orbit coupling."], "structure": {"cell": {"a": 4.238, "c": 27.689}, "sites": [["Sr", "3a", 0, 0, 0], ["Ir", "6c", 0, 0, 0.2249], ["Cu", "3b", 0, 0, 0.5], ["Ga", "6c", 0, 0, 0.1322], ["Ga", "6c", 0, 0, 0.4076]], "relaxed_in": "r²SCAN", "starting_structure": "a calculated one from the Alexandria database"}, "values": {"mean_charges_e": {"Sr": 1.37, "Ir": -1.37, "Cu": 0.14, "Ga": 0.3}, "charges_of_unlike_sites_e": {"Ga1": 0.64, "Ga2": -0.03}, "mean_basin_volumes_Å3": {"Sr": 20.2, "Ir": 23.8, "Cu": 11.2, "Ga": 16.2}}, "ground_state": {"method": "r²SCAN", "program": "our DFT code", "energy_above_hull_meV_per_atom": 103, "magnetic_order": "none"}, "run_times": {"this_property": ["Our DFT code, r²SCAN single point with Bader charges (8 atoms, 722 k-points): 60 s on 4 vCPUs (Intel Xeon)."]}}